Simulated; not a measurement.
{"formula": "Mg2Te2O7", "space_group": "Cm", "property": "band gap", "method": {"name": "HSE06, without phonons or spin–orbit coupling, but for the values that name the coupling", "program": "dft"}, "notes": ["The change that spin–orbit coupling makes to the gap is from HSE06 made self-consistent with it.", "Coordinates of k are in the reciprocal axes of the conventional cell."], "structure": {"cell": {"a": 6.773, "b": 8.132, "c": 5.298, "beta": 96.07}, "sites": [["Mg", "4b", 0, 0.1984, 0], ["Te", "2a", 0.2654, 0, 0.567], ["Te", "2a", 0.7218, 0, 0.371], ["O", "2a", 0.0524, 0, 0.3054], ["O", "2a", 0.0801, 0, 0.8094], ["O", "2a", 0.4293, 0, 0.2801], ["O", "4b", 0.2349, 0.3285, 0.1356], ["O", "4b", 0.386, 0.1922, 0.6793]], "relaxed_in": "r²SCAN", "starting_structure": "a calculated one from the Alexandria database"}, "values": {"band_gap_eV": 4.49, "gap_type": "indirect", "valence_top_at": "zone-boundary point k = (0.5, 0.5, 0)", "conduction_bottom_at": "Γ", "least_direct_gap_eV": 4.72, "least_direct_gap_at": "zone-boundary point k = (0.5, 0.5, 0)", "band_gap_with_spin_orbit_eV": 4.49, "least_direct_gap_with_spin_orbit_eV": 4.72}, "ground_state": {"method": "r²SCAN", "program": "dft", "energy_above_hull_meV_per_atom": 59, "band_gap_eV": 3.51, "band_gap_with_spin_orbit_eV": 3.51, "magnetic_order": "none"}, "notes_on_the_results": {"on_the_method": {"known_error": "In our tests on crystals other than halides to which it gave 4 to 6 eV, HSE06 missed 14 measured band gaps by 0.4 eV on average, nearly always too narrow, and 28 edges of absorption by as much, either way."}}, "run_times": {"this_property": ["HSE06 single point with band energies, 2 runs (11 atoms): 14 s (24 k-points, bands at 1 k-point) and 19 s (42 k-points, bands at 4 k-points) on 16 vCPUs (AMD EPYC).", "HSE06+SOC single point with band energies (11 atoms, 24 k-points, bands at 1 k-point): 1.8 min on 16 vCPUs (AMD EPYC).", "Together these used 37 vCPU-minutes."]}}